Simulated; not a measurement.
{"material": "Fd-3m Pd₁₃Te₃(100) on P6/mmm TaB₂(10-12)", "family": "joints between two conductors", "design": {"substrate": "TaB2", "film": "Pd13Te3", "fit": 1}, "method": "One abrupt interface between two stoichiometric slabs in vacuum, at 0 K, with the film strained to the substrate. Indices are on the axes of each space group's standard setting. Each crystal was relaxed beforehand in r²SCAN+rVV10 in VASP. The learned potential PET-MAD ranked its faces and endings, and with D3 chose the arrangement, and but for magnetic metals and some other magnets set the film's thinning and inner displacements and each slab's far face, which DFT holds as they are. r²SCAN+rVV10 in our DFT code (PAW, 480 eV, dipole correction) relaxed up to 6 Å on each side of the interface, and the same atoms of each slab alone, for up to three pairs of endings. The values are those of the pair with the highest work of separation less the cost of its two cuts, which is the potential's less what the bare slabs gain in DFT.", "check_against_measurements": {"summary": "The works were compared with published values for 30 pairs. The 6 pairs of solid elements, whose values rest on estimated surface energies, were 0.27 J/m² off (root mean square), but the 24 of a metal on a carbide, nitride or boride, mostly measured as liquid drops and then raised by 28% (the median by which the solid metals' calculated surface energies exceed their liquids' measured surface tensions), were 1.3 J/m² too high on average, and their differences hardly beat predicting none (1.15 against 1.26 J/m²). The work functions of 41 faces, nearly all of elements, were 0.31 eV off, and 0.11 eV too low on average. Works between other compounds, and the distance, are unchecked. About a fifth of the library was added after this comparison: most of its magnets, ordered alloys and semimetals, every crystal of over 24 atoms, and those with Pr, Nd or a noble gas.", "properties": {"work of separation": {"bar": "missed, with an error in a change of 1.18 J/m², against a bar of 0.45 and 1.44 for predicting no change", "least_change_taken_as_resolved": "1.45 J/m²"}, "contact potential": {"bar": "missed, with an error in a change of 0.41 eV, against a bar of 0.30 and 0.82 for predicting no change", "least_change_taken_as_resolved": "0.45 eV"}}}, "warnings": ["Only those faces of Pd₁₃Te₃ that have small cells were tried, so it may have one of lower energy.", "Nothing tests how far the two crystals would react in time, or whether this interface could be grown. Other faces, endings or oxygen contents can give very different values."], "substrate": {"formula": "TaB2", "space_group": "P6/mmm", "lattice_lengths_A": [3.082, 3.082, 3.31], "face": "(10-12)", "cells_in_the_ending": 1, "outer_planes_before_relaxing": "Ta, B at 0.5 Å, B at 0.9 Å, Ta at 1.4 Å", "on_the_relaxed_bare_face": "each element's outermost atom lies at a depth of 0.0 Å for Ta and 0.3 Å for B", "bare_work_function_eV": 4.06}, "film": {"formula": "Pd13Te3", "space_group": "Fd-3m", "lattice_lengths_A": [12.745, 12.745, 12.745], "face": "(100)", "cells_in_the_ending": 1, "outer_planes_before_relaxing": "Pd₆Te, Pd at 0.3 Å, Pd₆Te₂ at 1.8 Å", "on_the_relaxed_bare_face": "each element's outermost atom lies at a depth of 0.0 Å for Te and 0.1 Å for Pd", "note": "The lattice lengths are the unstrained crystal's, and the bare levels the strained film's.", "bare_work_function_eV": 4.74}, "fit": "1 cell of Pd₁₃Te₃(100) on 4 of TaB₂(10-12), with [01-1] along [5-4-1-3], in 77.4 Å² and 160 atoms; the film is strained by −1.4% and −3.3% in the plane and +4.4% along its normal", "values": {"work_of_separation_J_per_m2": 4.28, "shortest_distance_across_A": 2.17, "contact_potential_eV": 0.68}, "standard_errors": {}, "definitions": {"work_of_separation_J_per_m2": "The energy to part the interface into two relaxed slabs, with the film still strained.", "shortest_distance_across_A": "The shortest distance between an atom of the substrate and one of the film.", "contact_potential_eV": "The film's work function less the substrate's, on the bare faces that join."}, "search": ["the learned potential PET-MAD, with D3's dispersion, relaxed 80 placings of 6 pairs of endings, and has a work of separation of 4.40 J/m² for this one", "TaB₂ ends, before relaxing and in one cell of its face, in Ta, B at 0.5 Å, B at 0.9 Å, Ta at 1.4 Å", "Pd₁₃Te₃ ends, before relaxing and in one cell of its face, in Pd₆Te, Pd at 0.3 Å, Pd₆Te₂ at 1.8 Å"], "other_endings": ["in the same DFT with Pd₁₃Te₃ ending in Pd₃Te, Pd₆Te at 1.6 Å, Pd at 1.8 Å (the cut goes through a plane of Pd₆Te₂, and leaves it partly filled, with Pd₃Te), which ranks 0.24 J/m² behind: contact potential +0.71 eV and work of separation 4.03 J/m², with a bare work function of 4.77 eV for Pd₁₃Te₃ and Pd–B nearest across (its joined cell's furthest atom, of Pd, moved 2.23 Å; less sure, for a rearranged joined cell and a rearranged bare slab)", "in the same DFT with Pd₁₃Te₃ ending in Pd₃Te, Pd₆Te at 1.7 Å, Pd at 1.9 Å (the cut goes through a plane of Pd₆Te₂, and leaves it partly filled, with Pd₃Te), which ranks 0.34 J/m² behind: contact potential +0.71 eV and work of separation 3.92 J/m², with a bare work function of 4.77 eV for Pd₁₃Te₃ and Pd–B nearest across (its joined cell's furthest atom, of Pd, moved 0.86 Å)"], "bonding": "shortest distance across 2.17 Å (Pd–B, the film's atom first); contacts within 1.17 times their covalent radii and 0.7 Å of both atoms' shortest: Pd–B 15.5 per nm² at 2.17–2.30 Å, Pd–Ta 15.5 per nm² at 2.60–3.08 Å, Te–Ta 5.2 per nm² at 2.85–3.40 Å", "structure": {"cell_A": [[6.164, 6.281, 0.0], [-6.164, 6.281, 0.0], [0.0, 0.0, 38.4]], "symbols": "B B Ta B B Ta B B Ta B B Ta B B Ta B B Ta B B Ta B B Ta B B Ta B B Ta B B Ta B B Ta B B Ta B B Ta B B Ta B B Ta B B Ta B B Ta B B Ta B B Ta B B Ta B B Ta B B Ta B B Ta B B Ta B B Ta B B Ta B B Ta B B Ta B B Ta B B Ta B B Ta Pd Pd Pd Pd Te Te Pd Pd Pd Pd Pd Pd Pd Pd Te Pd Pd Pd Pd Pd Te Te Pd Pd Pd Pd Pd Pd Pd Pd Te Pd Pd Pd Pd Pd Te Te Pd Pd Pd Pd Pd Pd Pd Pd Te Pd Pd Pd Pd Pd Te Te Pd Pd Pd Pd Pd Pd Pd Pd Te Pd", "substrate_atoms": 96, "positions_from_the_learned_potential_A": [[0.0, 10.73, 7.43], [4.62, 5.24, 7.68], [-1.54, 9.26, 8.26], [-1.54, 6.8, 8.48], [-3.08, 7.55, 8.94], [0.0, 11.49, 9.62], [0.0, 9.07, 10.05], [-1.54, 9.86, 10.51], [-1.54, 7.48, 10.94], [4.62, 5.12, 11.44], [3.08, 5.88, 11.9], [0.0, 9.77, 12.36], [-0.0, 7.38, 12.82], [-1.54, 8.13, 13.29], [4.63, 5.74, 13.77], [-1.54, 9.65, 14.24], [3.08, 4.12, 14.7], [0.0, 8.02, 15.16], [0.0, 11.92, 15.64], [-1.55, 6.42, 16.08], [-1.54, 10.3, 16.54], [-1.54, 7.97, 16.99], [-3.09, 8.73, 17.45], [-3.08, 6.39, 17.88], [3.08, 4.45, 7.43], [1.54, 5.24, 7.68], [1.54, 2.97, 8.26], [-4.62, 6.8, 8.48], [0.0, 1.27, 8.94], [3.08, 5.21, 9.62], [-3.08, 9.07, 10.05], [1.54, 3.58, 10.51], [-4.62, 7.48, 10.94], [1.54, 5.12, 11.44], [0.0, 5.88, 11.9], [3.08, 3.49, 12.36], [-3.08, 7.38, 12.82], [1.54, 1.85, 13.29], [1.54, 5.74, 13.76], [1.54, 3.36, 14.24], [-0.0, 4.12, 14.7], [-3.08, 8.02, 15.16], [3.08, 5.64, 15.63], [-4.62, 6.41, 16.09], [1.54, 4.03, 16.54], [1.54, 1.69, 16.98], [-0.0, 2.45, 17.47], [0.02, 0.1, 17.87], [-3.08, 4.45, 7.43], [-4.62, 5.24, 7.68], [1.54, 9.26, 8.26], [1.54, 6.8, 8.48], [0.0, 7.55, 8.94], [-3.08, 5.21, 9.62], [3.08, 9.07, 10.05], [1.54, 9.86, 10.51], [1.54, 7.48, 10.94], [-4.62, 5.12, 11.44], [0.0, 12.16, 11.9], [-3.08, 3.49, 12.36], [3.08, 7.38, 12.82], [1.54, 8.13, 13.29], [-4.62, 5.74, 13.77], [1.54, 9.64, 14.24], [0.0, 10.4, 14.7], [3.08, 8.02, 15.16], [-3.08, 5.64, 15.65], [1.54, 6.41, 16.08], [1.54, 10.31, 16.56], [1.54, 7.96, 17.0], [-0.0, 8.72, 17.44], [-0.01, 6.38, 17.83], [0.0, 4.45, 7.43], [-1.54, 5.24, 7.68], [-1.54, 2.97, 8.26], [4.62, 6.8, 8.48], [3.08, 7.55, 8.94], [0.0, 5.21, 9.62], [0.0, 2.79, 10.05], [-1.54, 3.58, 10.51], [4.62, 7.48, 10.94], [-1.54, 5.12, 11.44], [-3.08, 5.88, 11.9], [-0.0, 3.49, 12.36], [-0.0, 1.1, 12.83], [-1.54, 1.85, 13.29], [-1.54, 5.74, 13.77], [-1.54, 3.36, 14.24], [-3.08, 4.12, 14.71], [-0.0, 1.74, 15.17], [-0.01, 5.64, 15.64], [4.63, 6.41, 16.1], [-1.54, 4.03, 16.56], [-1.55, 1.68, 17.01], [3.08, 8.71, 17.45], [3.06, 6.38, 17.84], [5.92, 6.33, 30.95], [3.33, 3.73, 30.97], [3.12, 6.54, 30.74], [-0.04, 9.8, 30.75], [-3.03, 6.51, 30.93], [-0.08, 3.53, 30.94], [0.03, 6.62, 30.81], [-3.13, 3.42, 30.79], [-1.55, 5.02, 29.31], [1.53, 1.88, 29.41], [-4.61, 5.2, 29.24], [1.51, 4.85, 29.26], [-1.73, 8.15, 29.28], [-1.37, 1.9, 29.27], [1.52, 8.16, 29.48], [4.61, 5.02, 28.99], [0.18, 9.55, 27.76], [2.89, 6.79, 27.76], [-3.09, 3.45, 27.6], [-0.0, 6.6, 27.61], [3.04, 3.42, 27.62], [0.02, 0.35, 27.61], [-0.12, 3.56, 27.48], [-2.97, 6.49, 27.49], [1.53, 1.88, 26.06], [4.61, 5.02, 25.97], [-1.55, 1.72, 25.97], [-1.55, 8.32, 25.97], [1.7, 5.02, 25.97], [-4.79, 5.03, 25.97], [-1.55, 5.02, 25.97], [1.53, 8.17, 25.83], [-0.13, 6.46, 24.43], [-2.97, 3.59, 24.43], [-3.08, 6.58, 24.37], [0.0, 3.48, 24.27], [3.05, 6.54, 24.32], [-0.03, 9.8, 24.29], [0.11, 0.43, 24.23], [2.92, 3.37, 24.15], [4.63, 5.12, 22.71], [1.53, 8.18, 22.81], [1.48, 5.24, 22.56], [-4.58, 5.01, 22.58], [-1.67, 1.81, 22.73], [-1.45, 8.1, 22.74], [1.62, 1.72, 22.63], [-1.56, 5.1, 22.49], [0.08, 3.27, 21.22], [-3.08, 6.8, 20.77], [3.04, 3.41, 21.14], [0.01, 0.42, 20.8], [-3.05, 3.37, 21.15], [-0.05, 6.76, 20.89], [-0.03, 9.7, 21.06], [3.06, 6.74, 20.76], [1.52, 8.46, 19.11], [-1.5, 4.88, 19.47], [-1.57, 8.52, 19.09], [-1.52, 2.18, 19.13], [-4.51, 4.89, 19.42], [1.44, 4.86, 19.42], [4.58, 4.9, 19.67], [1.53, 2.15, 19.1]], "relaxed_positions_A": [[0.0, 10.73, 7.43], [4.62, 5.24, 7.68], [-1.54, 9.26, 8.26], [-1.54, 6.8, 8.48], [-3.08, 7.55, 8.94], [0.0, 11.49, 9.62], [0.0, 9.07, 10.05], [-1.54, 9.86, 10.51], [-1.54, 7.48, 10.94], [4.62, 5.12, 11.44], [3.08, 5.88, 11.9], [0.0, 9.77, 12.36], [0.0, 7.38, 12.83], [-1.54, 8.14, 13.28], [4.62, 5.75, 13.77], [-1.54, 9.67, 14.23], [3.08, 4.13, 14.71], [0.0, 8.04, 15.13], [0.0, 11.96, 15.65], [-1.54, 6.43, 16.1], [-1.54, 10.32, 16.49], [-1.54, 8.01, 17.0], [-3.09, 8.75, 17.47], [-3.08, 6.41, 17.88], [3.08, 4.45, 7.43], [1.54, 5.24, 7.68], [1.54, 2.97, 8.26], [-4.62, 6.8, 8.48], [0.0, 1.27, 8.94], [3.08, 5.21, 9.62], [-3.08, 9.07, 10.05], [1.54, 3.58, 10.51], [-4.62, 7.48, 10.94], [1.54, 5.12, 11.44], [0.0, 5.88, 11.9], [3.08, 3.49, 12.36], [-3.08, 7.38, 12.83], [1.54, 1.86, 13.29], [1.54, 5.74, 13.78], [1.54, 3.38, 14.23], [0.0, 4.12, 14.73], [-3.09, 8.04, 15.14], [3.08, 5.67, 15.65], [-4.62, 6.43, 16.11], [1.54, 4.06, 16.54], [1.54, 1.72, 17.02], [0.0, 2.47, 17.5], [0.02, 0.12, 17.87], [-3.08, 4.45, 7.43], [-4.62, 5.24, 7.68], [1.54, 9.26, 8.26], [1.54, 6.8, 8.48], [0.0, 7.55, 8.94], [-3.08, 5.21, 9.62], [3.08, 9.07, 10.05], [1.54, 9.86, 10.51], [1.54, 7.48, 10.94], [-4.62, 5.12, 11.44], [0.0, 12.16, 11.9], [-3.08, 3.49, 12.36], [3.08, 7.39, 12.83], [1.54, 8.14, 13.28], [-4.62, 5.74, 13.78], [1.55, 9.66, 14.23], [0.01, 10.41, 14.71], [3.09, 8.04, 15.13], [-3.08, 5.67, 15.66], [1.54, 6.43, 16.1], [1.54, 10.33, 16.53], [1.54, 8.01, 17.02], [0.0, 8.75, 17.46], [-0.0, 6.42, 17.84], [0.0, 4.45, 7.43], [-1.54, 5.24, 7.68], [-1.54, 2.97, 8.26], [4.62, 6.8, 8.48], [3.08, 7.55, 8.94], [0.0, 5.21, 9.62], [0.0, 2.79, 10.05], [-1.54, 3.58, 10.51], [4.62, 7.48, 10.94], [-1.54, 5.12, 11.44], [-3.08, 5.88, 11.9], [0.0, 3.49, 12.36], [0.0, 1.1, 12.83], [-1.54, 1.86, 13.28], [-1.54, 5.74, 13.78], [-1.54, 3.39, 14.23], [-3.08, 4.12, 14.73], [-0.0, 1.76, 15.14], [-0.0, 5.67, 15.65], [4.62, 6.43, 16.12], [-1.54, 4.05, 16.54], [-1.54, 1.72, 17.02], [3.09, 8.74, 17.47], [3.07, 6.4, 17.85], [5.91, 6.33, 31.03], [3.32, 3.74, 31.05], [3.12, 6.54, 30.82], [-0.05, 9.81, 30.83], [-3.03, 6.52, 31.01], [-0.09, 3.53, 31.02], [0.02, 6.62, 30.89], [-3.13, 3.42, 30.87], [-1.56, 5.02, 29.39], [1.53, 1.89, 29.49], [-4.61, 5.2, 29.33], [1.51, 4.85, 29.34], [-1.73, 8.15, 29.36], [-1.37, 1.91, 29.35], [1.52, 8.16, 29.56], [4.61, 5.03, 29.07], [0.17, 9.55, 27.84], [2.89, 6.79, 27.84], [-3.1, 3.45, 27.68], [-0.01, 6.61, 27.69], [3.04, 3.42, 27.7], [0.02, 0.35, 27.69], [-0.12, 3.56, 27.56], [-2.98, 6.49, 27.57], [1.53, 1.88, 26.15], [4.61, 5.03, 26.05], [-1.56, 1.73, 26.05], [-1.55, 8.33, 26.05], [1.69, 5.02, 26.05], [-4.8, 5.03, 26.05], [-1.55, 5.03, 26.05], [1.53, 8.17, 25.91], [-0.14, 6.46, 24.51], [-2.97, 3.59, 24.51], [-3.12, 6.55, 24.44], [-0.01, 3.49, 24.3], [3.05, 6.51, 24.38], [-0.02, 9.83, 24.33], [0.14, 0.44, 24.3], [2.88, 3.4, 24.22], [4.66, 5.14, 22.75], [1.53, 8.19, 22.94], [1.48, 5.28, 22.59], [-4.61, 5.02, 22.55], [-1.68, 1.78, 22.81], [-1.46, 8.11, 22.9], [1.62, 1.74, 22.68], [-1.58, 5.13, 22.55], [0.05, 3.29, 21.27], [-3.05, 6.85, 20.82], [3.06, 3.42, 21.22], [0.02, 0.5, 20.82], [-3.02, 3.32, 21.2], [-0.13, 6.8, 20.96], [-0.03, 9.6, 21.12], [3.05, 6.75, 20.78], [1.57, 8.52, 19.13], [-1.52, 4.92, 19.47], [-1.57, 8.55, 19.1], [-1.54, 2.21, 19.14], [-4.53, 4.95, 19.48], [1.42, 4.92, 19.48], [4.64, 4.94, 19.77], [1.54, 2.22, 19.15]], "largest_force_eV_per_A": 0.035}, "run_times": ["structure search with the learned potential PET-MAD and D3 (160 atoms): 466 s on 16 vCPUs (AMD EPYC).", "r²SCAN+rVV10 relaxation of a slab in our DFT code, 7 runs (64 to 160 atoms): 69 to 463 s each on 16 vCPUs (Intel Xeon).", "r²SCAN+rVV10 single point of a slab in our DFT code, 7 runs (64 to 160 atoms): 58 to 609 s each on 16 vCPUs (Intel Xeon)."]}